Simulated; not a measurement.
{"formula": "Be2SnGeP4", "space_group": "I-4", "property": "quasiparticle band gap", "method": {"name": "G₀W₀ from r²SCAN, without phonons or spin–orbit coupling, but for the values that name the coupling", "program": "dft", "known_error": "In our tests on 16 semiconductors with heavy atoms, none an oxide, G₀W₀ from r²SCAN missed the measured band gap by 0.2 eV on average without spin–orbit coupling, and by 0.13 with it."}, "notes": ["For the gap with spin–orbit coupling, each band edge is moved as the coupling moves it in r²SCAN.", "The DFT code gives the quasiparticle levels, and our own scripts extrapolate them in plane waves and k-points and interpolate them onto a denser mesh of k-points.", "Coordinates of k are in the reciprocal axes of the conventional cell."], "structure": {"cell": {"a": 5.298, "c": 10.646}, "sites": [["Be", "2a", 0, 0, 0], ["Be", "2c", 0, 0.5, 0.25], ["Sn", "2b", 0, 0, 0.5], ["Ge", "2d", 0, 0.5, 0.75], ["P", "8g", 0.2121, 0.235, 0.1302]], "relaxed_in": "r²SCAN", "starting_structure": "a calculated one from the Open Quantum Materials Database"}, "values": {"band_gap_eV": 1.81, "gap_type": "indirect", "valence_top_at": "Γ", "conduction_bottom_at": "near k = (0, 0, 0.8)", "least_direct_gap_eV": 2.0, "least_direct_gap_at": "near k = (0, 0, 0.07)", "numerical_error_eV": 0.06, "quasiparticle_weight_at_valence_top": 0.78, "quasiparticle_weight_at_conduction_bottom": 0.79, "gap_between_the_same_states_in_r²SCAN_eV": 1.17, "gap_between_the_same_states_with_bare_exchange_eV": 6.4, "band_gap_with_spin_orbit_eV": 1.78, "least_direct_gap_with_spin_orbit_eV": 1.97}, "ground_state": {"method": "r²SCAN", "program": "dft", "energy_above_hull_meV_per_atom": 15, "band_gap_eV": 1.17, "band_gap_with_spin_orbit_eV": 1.14, "magnetic_order": "none"}, "notes_on_the_results": {"notes": ["On 75 k-points, with the screening and the empty bands cut off at 100 eV, G₀W₀'s gap is an unconverged 1.70 eV. Extrapolating the mesh, from 32 and 75 points, changes that by +0.01 eV. Extrapolating the basis, by runs with harder PAW files and cutoffs of up to 260 eV on a coarser mesh, and by a remainder that is fitted to higher cutoffs in small cells, changes it by +0.09 eV. An edge lies between the mesh's points, where the correction is interpolated. The numerical error is about ±0.06 eV, mostly from the basis."]}, "run_times": {"this_property": ["G₀W₀@r²SCAN quasiparticle energies with their ground state, 6 runs (8 atoms): from 8 s (2×2×2 k-mesh, 365 bands, 100 eV screening cutoff) to 96 s (2×2×2 k-mesh, 1,454 bands, 260 eV screening cutoff) on 4 vCPUs, summing to 4.2 min.", "r²SCAN single point with band energies, 2 runs (8 atoms, 75 k-points): 7 s (bands at 17 k-points) and 7 s (bands at 2 k-points) on 4 vCPUs (Intel Xeon).", "r²SCAN+SOC single point with band energies (8 atoms, 75 k-points, with a search for the band edges over many further k-points): 29 s on 4 vCPUs (Intel Xeon 6975P-C).", "Together these used 20 vCPU-minutes."]}}